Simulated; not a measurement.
{"formula": "Mn(NH2)2F2", "space_group": "C2/m", "property": "effective masses", "method": {"name": "r²SCAN+rVV10 without spin–orbit coupling or phonons, as the bare bands' conductivity masses, averaged over each edge's carriers at 300 K", "program": "The DFT code and BoltzTraP2 26.3.1", "known_error": "We have no test on magnets, whose masses depend strongly on the functional."}, "notes": ["A carrier's mass is the harmonic mean over directions.", "The distance to the next band is the least at one k-point, among the states within 0.1 eV of the edge.", "The masses are averaged over magnetic domains.", "The moments are held in their order, which a real crystal may have lost at 300 K. Another order, even of nearly the same energy, can halve or double a heavy mass.", "The magnetic cell is 4 times as large as the crystal's primitive cell. That folds the bands, so the next band can be the same one, brought from another wavevector.", "The remaining notes are on the crystal's structure and ground state.", "Without a U, the gap in r²SCAN+rVV10 of a compound with moments on an open d shell can be several times too narrow.", "r²SCAN+rVV10 can choose the wrong magnetic order, or give one to a crystal that really has none."], "caution": "Some of these results are doubtful; see the notes after them.", "structure": {"cell": {"a": 10.328, "b": 2.934, "c": 4.898, "beta": 106.12}, "sites": [["Mn", "2a", 0, 0, 0], ["N", "4i", 0.393, 0, 0.7737], ["H", "4i", 0.2957, 0, 0.7849], ["H", "4i", 0.3953, 0, 0.567], ["F", "4i", 0.1107, 0, 0.7729]], "relaxed_in": "r²SCAN+rVV10", "starting_structure": "a calculated one from the Open Quantum Materials Database"}, "values": {"electron_mass_mₑ": 2.8, "electron_masses_by_direction_mₑ": {"along b": 1.0, "at 7° from a": 16, "at 7° from the normal to the ab plane": 33}, "electron_density_of_states_mass_mₑ": 5.8, "effective_density_of_conduction_states_at_300_K_per_cm3": 3.5e+20, "distance_to_the_next_conduction_band_of_its_spin_eV": 0.21, "hole_mass_mₑ": 1.3, "hole_masses_by_direction_mₑ": {"along b": 0.47, "at 4° from c": 14, "at 4° from the normal to the bc plane": 40}, "hole_density_of_states_mass_mₑ": 6.6, "effective_density_of_valence_states_at_300_K_per_cm3": 4.3e+20, "distance_to_the_next_valence_band_of_its_spin_eV": 0.9}, "ground_state": {"method": "r²SCAN+rVV10", "program": "dft", "energy_above_hull_meV_per_atom": 60, "magnetic_order": "antiferromagnetic"}, "notes_on_the_results": {"notes": ["HSE06 puts a band edge in another valley, so the masses may differ from these.", "The remaining notes are on the crystal's structure and ground state.", "In its magnetic order, a distortion shifts atoms by up to 0.01 Å, which is averaged out in the structure that is given."]}, "run_times": {"this_property": ["r²SCAN+rVV10 single point with band energies, 6 runs (36 atoms, 192 k-points, spin-polarised): from 23 s (bands at 1 k-point) to 2.2 min (bands at 320 k-points) on 16 vCPUs, summing to 6.7 min.", "BoltzTraP2, band interpolation and Boltzmann transport (36 atoms, 8 bands, 625 irreducible k-points): 10 s on 4 vCPUs (AMD EPYC).", "Together these used 1.8 vCPU-hours."]}}